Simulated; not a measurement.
{"formula": "NaMnFe2(PO4)3", "space_group": "C2/c", "property": "dielectric response", "method": {"name": "r²SCAN+U (U = 1.7 eV on Mn and 2.5 eV on Fe) finite displacements for the vibrations and the Born charges, by forces and Berry phases, and HSE06 perturbation theory for the electronic permittivity, at 0 K, in its magnetic order and averaged over that order's domains", "program": "dft", "known_error": "In our tests of this method on magnetic insulators in which HSE06 gave a value, most of them with a U, the electronic permittivity was typically 5% from the measured one (12 crystals, whose mean errors reached 10%), and the static one typically 7% (15, many measured at room temperature, whose mean errors reached 21%)."}, "notes": ["Perturbation theory here doesn't take r²SCAN with spin, so the electronic permittivity is HSE06's, on the same structure.", "The indices and the reflectance, at normal incidence, hold well below the gap and above the vibrations, and the polarisability is by Clausius and Mossotti's relation. A single permittivity is a mean over directions, and the single index and the reflectance follow from the mean electronic permittivity. The principal indices are listed lowest first, and the birefringence is their spread.", "Tensors have x along a and y in the plane of a and b, and a Born tensor is that of the atom at its site's listed position, with a row for each direction of the field. An element's sites are numbered in the structure's order.", "The listed frequencies are harmonic, at Γ and transverse, with each degenerate set given once. Stability away from Γ wasn't calculated.", "The remaining notes are on the crystal's structure and ground state.", "In our tests on oxides, the gap in r²SCAN with a U missed measured ones by 0.5 eV on average, and was about as often too wide as too narrow.", "r²SCAN+U can choose the wrong magnetic order, or give one to a crystal that really has none."], "structure": {"cell": {"a": 12.009, "b": 12.541, "c": 6.404, "beta": 114.04}, "sites": [["Na", "4a", 0, 0, 0], ["Mn", "4e", 0, 0.2402, 0.25], ["Fe", "8f", 0.2186, 0.3484, 0.1262], ["P", "4e", 0, 0.7848, 0.25], ["P", "8f", 0.2442, 0.391, 0.6305], ["O", "8f", 0.0469, 0.2852, 0.9674], ["O", "8f", 0.1004, 0.1403, 0.7442], ["O", "8f", 0.1203, 0.1035, 0.3151], ["O", "8f", 0.1732, 0.3356, 0.3965], ["O", "8f", 0.1913, 0.4977, 0.1247], ["O", "8f", 0.2255, 0.322, 0.8168]], "relaxed_in": "r²SCAN+U (U = 1.7 eV on Mn and 2.5 eV on Fe)", "starting_structure": "a calculated one from the Open Quantum Materials Database"}, "values": {"static_permittivity": 10.0, "electronic_permittivity": 3.26, "ionic_permittivity": 6.77, "refractive_index": 1.81, "principal_refractive_indices": [1.767, 1.812, 1.84], "birefringence": 0.073, "reflectance_below_the_gap": 0.083, "electronic_polarisability_Å3_per_formula_unit": 22.6, "static_permittivity_tensor": [[10.8, 0, -1.4], [0, 9.11, 0], [-1.4, 0, 10.2]], "electronic_permittivity_tensor": [[3.24, 0, -0.07], [0, 3.38, 0], [-0.07, 0, 3.17]], "born_charges_e": [{"site": "Na", "mean": 1.13, "tensor": [[1.1, -0.01, 0.01], [-0.03, 1.22, -0.05], [0.01, -0.01, 1.08]]}, {"site": "Mn", "mean": 2.53, "tensor": [[3.07, 0, -0.02], [0, 2.18, 0], [-0.03, 0, 2.34]]}, {"site": "Fe", "mean": 3.74, "tensor": [[3.65, 0.43, -0.16], [-0.32, 3.97, 0.15], [-0.25, 0.27, 3.59]]}, {"site": "P1", "mean": 3.99, "tensor": [[4.39, 0, 0.98], [0, 3.41, 0], [0.42, 0, 4.16]]}, {"site": "P2", "mean": 4.07, "tensor": [[3.07, 0.32, -0.59], [-0.61, 4.81, -0.36], [-0.16, -0.04, 4.35]]}, {"site": "O1", "mean": -1.94, "tensor": [[-1.92, -0.55, -0.54], [-0.34, -1.43, -0.66], [-0.21, -0.7, -2.46]]}, {"site": "O2", "mean": -1.89, "tensor": [[-2.9, 0.64, -0.4], [0.54, -1.44, 0.04], [-0.47, 0.07, -1.33]]}, {"site": "O3", "mean": -1.69, "tensor": [[-2.14, 0.09, -0.17], [0.39, -1.59, 0.1], [-0.22, 0.08, -1.34]]}, {"site": "O4", "mean": -2.02, "tensor": [[-1.52, -0.25, 0.43], [-0.17, -1.6, -0.54], [0.23, -0.63, -2.95]]}, {"site": "O5", "mean": -2.0, "tensor": [[-0.99, -0.24, 0.09], [-0.4, -3.92, -0.12], [0.04, 0.07, -1.07]]}, {"site": "O6", "mean": -2.1, "tensor": [[-1.54, -0.44, 0.86], [-0.15, -2.19, 0.65], [0.83, 0.52, -2.57]]}], "infrared_active_frequencies_cm-1": [65, 108, 116, 125, 133, 153, 160, 176, 179, 193, 194, 205, 207, 213, 222, 232, 235, 240, 247, 253, 260, 280, 283, 299, 304, 311, 314, 337, 349, 396, 406, 413, 456, 470, 472, 507, 531, 559, 565, 579, 591, 593, 599, 610, 616, 923, 925, 947, 952, 973, 999, 1009, 1012, 1048, 1093, 1102, 1117], "permittivity_that_each_adds": [1.04, 0.0, 0.06, 0.0, 0.02, 0.13, 0.02, 0.07, 0.0, 0.03, 0.1, 0.06, 0.17, 0.01, 0.36, 0.06, 0.61, 0.01, 0.39, 0.24, 0.02, 0.05, 0.03, 0.3, 0.32, 0.57, 0.3, 0.37, 0.02, 0.03, 0.12, 0.0, 0.04, 0.01, 0.0, 0.02, 0.05, 0.01, 0.09, 0.07, 0.02, 0.07, 0.0, 0.0, 0.0, 0.03, 0.25, 0.07, 0.1, 0.0, 0.11, 0.04, 0.17, 0.01, 0.06, 0.05, 0.0], "other_optical_frequencies_cm-1": [113, 116, 126, 128, 137, 151, 166, 177, 184, 186, 193, 204, 222, 225, 226, 230, 250, 253, 258, 272, 275, 313, 337, 340, 355, 365, 390, 398, 424, 450, 461, 466, 475, 548, 548, 561, 581, 584, 600, 609, 618, 630, 935, 945, 947, 958, 970, 1001, 1006, 1012, 1036, 1060, 1127, 1147], "highest_polar_longitudinal_frequency_cm-1": 1182}, "measured": ["Measured: refractive index 1.835 (alluaudite, at 589 nm, greatest principal value, natural sample, Fe/Mn = 2.29)."], "ground_state": {"method": "r²SCAN+U", "program": "dft", "energy_above_hull_meV_per_atom": 0, "magnetic_order": "antiferromagnetic"}, "notes_on_the_results": {"notes": ["Of the 6.77 that the ions add to the mean permittivity, 1.04 comes from the vibration at 65 cm⁻¹ (kinetic energy 91% Na), 0.61 from that at 235 cm⁻¹ (54% O and 33% Fe) and 0.57 from that at 311 cm⁻¹ (48% O, 33% Fe and 13% Na). The polar vibrations' mean frequency, weighted by what each adds and taken over inverse squares, is 145 cm⁻¹.", "The lowest optical vibration's kinetic energy is 91% Na, and the highest one's 63% O and 36% P.", "The structure's symmetry forbids piezoelectricity.", "For comparison, the crystal was relaxed again and calculated wholly in PBEsol, with a U of 3.5 eV on Fe and 3.9 eV on Mn. Its volume there is 0.4% larger. Its gap on the k-mesh is then 1.55 eV. That gives a mean electronic permittivity of 4.00 and a static one of 11.3, with the lowest vibration at 66 cm⁻¹. That relaxation, and any run in PBEsol with phonons or Berry phases, count in this record's times, but not in its values."]}, "run_times": {"this_property": ["r²SCAN+U finite-difference Γ-point phonons with their ground state (76 atoms, 18 k-points, spin-polarised): 2.4 h on 16 vCPUs (Intel Xeon).", "r²SCAN+U single point with Berry-phase polarisation, 115 runs (76 atoms, 48 k-points, spin-polarised): 64 s to 11 min each on 16 vCPUs, summing to 6.8 h.", "HSE06 single point (76 atoms, 6 k-points, spin-polarised): 2.5 min on 16 vCPUs (Intel Xeon).", "HSE06 DFPT permittivity and Born charges with their ground state (76 atoms, 6 k-points, further k-points of its own for the field's response, spin-polarised): 19 min on 32 vCPUs (Intel Xeon).", "PBEsol+U single point, 2 runs (76 atoms, spin-polarised): 23 s (12 k-points) and 97 s (60 k-points) on 16 vCPUs (Intel Xeon).", "PBEsol+U relaxation (76 atoms, 12 k-points, spin-polarised, 6 steps): 33 s on 16 vCPUs (Intel Xeon).", "PBEsol+U single point with band energies, 2 runs (76 atoms, 60 k-points, spin-polarised): 3.4 min (bands at 83 k-points) and 4.4 min (bands at 95 k-points) on 16 vCPUs (Intel Xeon).", "PBEsol+U DFPT Γ-point phonons, permittivity and Born charges with their ground state (76 atoms, 18 k-points, further k-points of its own for the field's response, spin-polarised): 1.8 h on 16 vCPUs (Intel Xeon).", "Together these used 190 vCPU-hours."]}}